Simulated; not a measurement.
{"formula": "HfRh", "space_group": "Pm-3m", "property": "surface energy and work function", "of": {"face": "(1 1 0)", "termination": "HfRh, with HfRh at 2.30 Å beneath it as cut"}, "method": {"name": "r²SCAN on a slab", "program": "dft", "known_error": "In our r²SCAN tests, work functions were 0.2 eV too low on average and up to 0.7 (37 faces of 16 crystals), and five elements' mean surface energies within 21% of measurement; compounds' are untested."}, "notes": ["The surface stress is rough: in our test on one face of a metal, it went from 0.8 to 1.9 N/m with the mesh and the thickness.", "The cut breaks 26.7 Hf–Rh (2.82 Å), 13.4 Hf–Hf (3.25 Å) and 13.4 Rh–Rh (3.25 Å) bonds per nm², for the two new faces together.", "The slab is bare and stoichiometric. A learned potential (PET-OMat) chose its cut and starting positions, from which r²SCAN relaxed it. A reconstruction may have been missed, and no other thickness was tried.", "The values leave out spin–orbit coupling.", "The remaining notes are on the crystal's structure and ground state.", "A real form can lie above another if it is made at high pressure or temperature. DFT can also misrank two forms, as r²SCAN puts rutile above anatase, and hcp Co above bcc."], "values": {"surface_energy_J_per_m2": 1.56, "work_function_eV": 4.02, "tensile_surface_stress_averaged_over_directions_N_per_m": 3.2, "outer_atoms_move_out_from_slab_middle_A": {"Hf": 0.03, "Rh": -0.23}}, "structure": {"cell": {"a": 3.254}, "sites": [["Hf", "1a", 0, 0, 0], ["Rh", "1b", 0.5, 0.5, 0.5]], "relaxed_in": "r²SCAN", "starting_structure": "a measured one from the Crystallography Open Database", "slab": {"atoms": 14, "thickness_A": 16.1, "surface_cell": {"a": 3.25, "b": 4.6, "gamma": 90.0}}}, "ground_state": {"method": "r²SCAN", "program": "dft", "energy_above_hull_meV_per_atom": 71, "magnetic_order": "none"}, "notes_on_the_results": {"notes": ["The remaining notes are on the crystal's structure and ground state.", "The crystal lies 71 meV per atom above another structure of this formula, one built by analogy with a form of ZrRh, in space group Cmcm."]}, "run_times": {"this_property": ["The learned potential PET-OMat, first guess at the structure, which DFT may not use (2 atoms): 7 s on 4 vCPUs (Intel Xeon).", "The learned potential PET-OMat, screening and relaxations of candidate slabs, 3 runs (at most 112 atoms): from 27 s (1 face) to 79 s (7 faces) on 16 vCPUs, summing to 2.2 min.", "r²SCAN relaxation in a fixed cell (14 atoms, 96 k-points, cell with vacuum, 4 steps): 36 s on 4 vCPUs (AMD EPYC 9R45).", "r²SCAN relaxation in a fixed cell, 5 runs (cell with vacuum): from 10 s (10 atoms, 144 k-points, 4 steps) to 54 s (32 atoms, 40 k-points, 5 steps) on 16 vCPUs (AMD EPYC), summing to 2.5 min.", "r²SCAN single point, 8 runs: from 16 s (2 atoms, 5,780 k-points) to 90 s (4 atoms, 2,940 k-points) on 4 vCPUs (Intel Xeon), summing to 7.5 min.", "r²SCAN single point, 3 runs (cell with vacuum): from 15 s (20 atoms, 144 k-points) to 1.8 min (32 atoms, 84 k-points) on 16 vCPUs, summing to 2.8 min.", "Together these used 2.5 vCPU-hours.", "These runs were for 6 cuts of its faces together."]}}